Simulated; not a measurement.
{"formula": "Sr(BF4)2", "space_group": "C2/m", "property": "elastic stiffness", "method": {"name": "r²SCAN, from the stresses under strains of about 1% with the atoms relaxed, at 0 K", "program": "dft", "known_error": "In our tests of r²SCAN on semiconductors and insulators without moments, the bulk modulus was typically 6% from the measured one (167 crystals), and the shear modulus 4%, mostly too high (57)."}, "notes": ["The constants are the independent ones, in Voigt's notation, with x along a and y in the plane of a and b.", "The first three moduli are a polycrystal's, as Hill's means of Reuss's and Voigt's bounds, and they give the sound speeds and the Debye temperature. The hydrostatic bulk modulus is a single crystal's, in the limit of zero pressure. The minimum conductivity is Cahill's estimate of what vibrations alone would carry in the same solid fully disordered, at high temperature, and isn't the crystal's.", "An elastically stable crystal can still have unstable vibrations.", "The remaining notes are on the crystal's structure and ground state.", "The gap of a halide in r²SCAN is typically 25 to 35% too narrow, by our tests."], "caution": "Some of these results are doubtful; see the notes after them.", "structure": {"cell": {"a": 9.487, "b": 4.939, "c": 6.065, "beta": 113.68}, "sites": [["Sr", "2a", 0, 0, 0], ["B", "4i", 0.2058, 0, 0.6929], ["F", "4i", 0.1613, 0, 0.4442], ["F", "4i", 0.3679, 0, 0.8102], ["F", "8j", 0.148, 0.2278, 0.7658]], "relaxed_in": "r²SCAN", "starting_structure": "a calculated one from the Alexandria database"}, "values": {"bulk_modulus_GPa": 39.8, "shear_modulus_GPa": 12.8, "young_modulus_GPa": 34.8, "poisson_ratio": 0.35, "elastically_stable": true, "elastic_constants_GPa": {"C11": 55.5, "C12": 16.0, "C13": 40.5, "C22": 63.8, "C23": 19.7, "C33": 119, "C44": 8.6, "C55": 27.0, "C66": 4.5, "C15": -5.4, "C25": -6.1, "C35": 5.6, "C46": -4.1}, "density_g_per_cm3": 3.33, "hydrostatic_bulk_modulus_GPa": 36.2, "bulk_modulus_bounds_GPa": [36.2, 43.4], "shear_modulus_bounds_GPa": [6.8, 18.8], "universal_anisotropy_index": 9.0, "bulk_over_shear_modulus": 3.1, "young_moduli_along_x_y_z_GPa": [38.8, 57.3, 84.6], "linear_compressibilities_along_x_y_z_per_TPa": [14.0, 12.2, 1.36], "longitudinal_sound_speed_km_per_s": 4.13, "transverse_sound_speed_km_per_s": 1.96, "mean_sound_speed_km_per_s": 2.21, "debye_temperature_K": 288, "minimum_lattice_thermal_conductivity_W_per_m_K": 0.86}, "ground_state": {"method": "r²SCAN", "program": "dft", "energy_above_hull_meV_per_atom": 28, "magnetic_order": "none"}, "notes_on_the_results": {"notes": ["The crystal is so anisotropic that its polycrystal's shear modulus, and what follows from that, is only a rough guide.", "The remaining notes are on the crystal's structure and ground state.", "The crystal lies 28 meV per atom above another structure of this formula, in space group Pbca."]}, "run_times": {"this_property": ["r²SCAN relaxation in a fixed cell for the elastic constants, 9 runs (11 atoms, 144 k-points): from 5 s (1 step) to 24 s (4 steps) on 16 vCPUs (Intel Xeon), summing to 1.8 min."]}}